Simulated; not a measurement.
{"formula": "SnGe7Te8", "space_group": "R3m", "property": "point defect", "of": {"defect": "Sb on Sn's site"}, "method": {"name": "HSE06 supercell at one k-point, with the atoms held where r²SCAN+rVV10 left them after a search in PBEsol, and corrected for its size", "program": "VASP 6.6.1, with our DFT code for the band gap and the permittivities, and pydefect 0.10.1 for the correction", "known_error": "Twenty donors' levels were 0.13 eV from measured ones on average, but the eight deeper than 0.1 eV were 0.3 off and the worst 1.2."}, "notes": ["Charges from +1 to −1 were calculated, in a supercell of 64 atoms whose images lie 12.1 Å apart. There, at one mean-value k-point, away from Γ, VASP relaxed eight defect structures with PBEsol, and then, with r²SCAN+rVV10, the best at each charge that the defect held. A relaxation stops, often at its first step in the second functional, once it is predicted to gain under 4 meV more in the first or 8 meV in the second, and that gain is counted. One that runs out of steps may have up to 50 meV left. The size correction (after Kumagai and Oba) uses a static permittivity of 34 to 93 by axis, from our DFT code's perturbation theory with r²SCAN. That functional gives this crystal a direct gap of only 0.38 eV, so the permittivity is a rough one, from a coarse k-mesh that avoids the points of high symmetry.", "Only the nearest neighbours are listed, so longer bonds may be left out.", "The remaining notes are on the crystal's structure and ground state.", "The ground state's two gaps alone don't show whether spin–orbit coupling has inverted the bands."], "caution": "Some of these results are doubtful; see the notes after them.", "structure": {"cell": {"a": 8.415, "c": 21.837}, "sites": [["Sn", "3a", 0, 0, 0], ["Ge", "3a", 0, 0, 0.4979], ["Ge", "9b", 0.1672, 0.8328, 0.3267], ["Ge", "9b", 0.1662, 0.8338, 0.8279], ["Te", "3a", 0, 0, 0.2611], ["Te", "3a", 0, 0, 0.7614], ["Te", "9b", 0.1619, 0.8381, 0.5923], ["Te", "9b", 0.1685, 0.8315, 0.0964]], "relaxed_in": "r²SCAN+rVV10", "starting_structure": "an ordered model of a disordered alloy, made by putting other elements into a structure from the Materials Project or the Crystallography Open Database and relaxing it with the learned potential PET-OMat"}, "values": {"host_band_gap_eV": 0.56}, "ground_state": {"method": "r²SCAN+rVV10", "program": "our DFT code", "energy_above_hull_meV_per_atom": 30, "magnetic_order": "none"}, "notes_on_the_results": {"notes": ["VASP then ran HSE06 on two of the defect's structures and on the perfect cell, with the atoms held. Those are the states that were stable in r²SCAN or might become so, and the hybrid hasn't tested any other charge. The valence-band top is the perfect cell's highest level, moved by r²SCAN's step from its k-point to the true top, and the gap of 0.6 eV is HSE06's by our DFT code. These values leave out spin–orbit coupling, which narrows the ground state's gap by 0.02 eV.", "A carrier is widely spread in the hybrid. In so small a cell its exchange with itself and the size correction then make its level too deep, so that isn't settled.", "As the Fermi level rises through the gap, the defect's charge goes from +1 to 0. (+1/0) isn't settled, and came out 0.51 eV above the valence-band top and 0.05 eV below the conduction-band bottom. No negative state was found to be stable in the gap.", "Counting from the valence-band top, the study from r²SCAN+rVV10's energies, in the same gap, has (+1/0) at 0.48 eV.", "At a charge of +1, it has 6 Te at 2.88 to 3.30 Å, where Sn had 6 Te at 2.98 to 3.23 Å. At a charge of 0, with one unpaired electron and 37% of the atoms' spin on one Sb and one Ge, it has 6 Te at 2.89 to 3.29 Å, where Sn had 6 Te at 2.98 to 3.23 Å.", "At a charge of 0 a carrier has a wide orbital, which in so small a cell gains up to 0.07 eV too much by exchange with itself, so it may be bound that much less.", "The remaining notes are on the crystal's structure and ground state.", "In r²SCAN+rVV10, a gap as narrow as this crystal's is often half the real one, or less."]}, "run_times": {"this_property": ["Our DFT code, r²SCAN single point, 2 runs (16 atoms): 9 s (3×3×3 k-mesh) and 27 s (108 k-points) on 4 vCPUs (Intel Xeon 6975P-C).", "Our DFT code, r²SCAN single point with band energies, 4 runs (16 atoms): from 13 s (4×4×4 k-mesh, bands at 3 k-points) to 1.9 min (4×4×4 k-mesh, bands at 50 k-points) on 4 vCPUs, summing to 3.2 min.", "Our DFT code, HSE06 single point with band energies (16 atoms, 50 k-points, bands at 3 k-points): 4.4 min on 16 vCPUs (AMD EPYC).", "Our DFT code, r²SCAN DFPT permittivity and Born charges with their ground state (16 atoms, 25 k-points): 4.3 min on 16 vCPUs (AMD EPYC).", "Our DFT code, r²SCAN DFPT Γ-point phonons with their ground state (16 atoms, 25 k-points): 29 min on 16 vCPUs (AMD EPYC).", "pydefect, finite-size charge corrections, 9 runs: 2 to 3 s each on 4 vCPUs (AMD EPYC), summing to 20 s.", "Its runs, timed or not, include those on the perfect crystal, and the semilocal search for the defect's structures."]}}